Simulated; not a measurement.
{"formula": "Ca2As2O7", "space_group": "C2/m", "property": "lattice thermal conductivity", "of": {"temperature_K": 300}, "method": {"name": "harmonic phonons by finite displacements in r²SCAN", "program": "Our DFT code for the forces and phonopy 4.13 for the interpolation, with our own scripts for the force constants and sums", "known_error": "In our tests of r²SCAN, 11 of 136 crystals with a measured structure had an imaginary mode, and in 7 crystals whose lowest mode was at 20i to 73i cm⁻¹, VASP's lay within 9 cm⁻¹ of it."}, "notes": ["Wavevectors q are in the reciprocal axes of the conventional cell. After ≡ comes the shortest equivalent one.", "The remaining notes are on the crystal's structure and ground state.", "A real form can lie above another if it is made at high pressure or temperature. DFT can also misrank two forms, as r²SCAN puts rutile above anatase, and hcp Co above bcc.", "The gap in r²SCAN is typically 20 to 30% too narrow, by our tests."], "caution": "Some of these results are doubtful; see the notes after them.", "values": {"conductivity_W_per_m_K": null}, "structure": {"cell": {"a": 7.064, "b": 9.321, "c": 4.909, "beta": 101.5}, "sites": [["Ca", "4g", 0, 0.3067, 0], ["As", "4i", 0.226, 0, 0.4092], ["O", "2c", 0, 0, 0.5], ["O", "4i", 0.381, 0, 0.7135], ["O", "8j", 0.2341, 0.1494, 0.2237]], "relaxed_in": "r²SCAN", "starting_structure": "a calculated one from the Materials Project"}, "ground_state": {"method": "r²SCAN", "program": "our DFT code", "energy_above_hull_meV_per_atom": 9, "magnetic_order": "none"}, "notes_on_the_results": {"notes": ["No conductivity was calculated, since the Boltzmann equation needs every phonon to be real.", "There are imaginary modes at 6 of the 6 wavevectors that were calculated. The lowest calculated mode is 78i cm⁻¹ at q = (1, 0, 1/2) ≡ (0, 1, 1/2). It has 85% of its kinetic energy on O and 11% on Ca. O moves furthest. So the crystal would distort at 0 K, unless zero-point motion prevents it. Heat can make such a structure stable, which harmonic phonons can't show.", "The remaining notes are on the crystal's structure and ground state.", "The crystal lies 9 meV per atom above another structure of this formula, one built by analogy with a form of Ca₂V₂O₇, in space group P-1."]}, "run_times": {"this_property": ["Our DFT code, r²SCAN single point, 23 runs (11 atoms, 96 k-points): 16 to 24 s each on 4 vCPUs (AMD EPYC), summing to 8.1 min.", "Our DFT code, r²SCAN single point, 67 runs (22 atoms, 48 k-points): 9 to 18 s each on 16 vCPUs (AMD EPYC), summing to 14 min.", "Our DFT code, r²SCAN DFPT permittivity and Born charges with their ground state (11 atoms, 60 k-points, further k-points of its own for the field's response): 10 s on 16 vCPUs (AMD EPYC).", "phonopy, phonon spectrum and thermal properties from given force constants (11 atoms): 10 s on 4 vCPUs (Intel Xeon).", "phonopy, phonon density of states from given force constants (11 atoms): 4 s on 4 vCPUs (Intel Xeon).", "Together these used 4.3 vCPU-hours."]}}